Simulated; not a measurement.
{"material": "K(110) on TaN-ended TaN(10−11) (tungsten carbide structure)", "family": "metal films on conducting carbides and nitrides", "design": {"metal": "K(110)", "substrate": "theta-TaN(10-11):TaN"}, "interface": "K(110) on TaN-ended TaN(10−11) (tungsten carbide structure)", "metal_structure": "bcc", "model": "A clean film on a clean face, at 0 K. It is strained to a common cell with at least six of its atoms to a layer, and never to a smaller one or a multiple of that, even where the two lattices match, so it usually meets the face at many different sites. The work of adhesion is the work to part them, or twice the metal's surface energy if that is less. The contact angle follows from it by the Young–Dupré equation.", "method": "r²SCAN+rVV10 with PAW at 450 eV, in the DFT code. The learned potential PET-MAD searched for the face's reconstruction and the film's placing, and DFT relaxed the lowest that it found, with the ceramic's lower half held and the film's outer layers rigid. There is no dipole correction. Each material's crystal and surface energy, and an insulator's band edges, were calculated once beforehand, and aren't among this design's timed runs.", "check_against_measurements": {"summary": "The work of adhesion was compared with published wetting, mostly read at second hand (Samsonov 1980, Xiao 1996, Nicholas 1998, Frage 2002, and others). Nearly all is of liquid drops, whose works were divided by 0.78, the median ratio of the liquids' measured tensions to the calculated surface energies. Only six pairs on these crystals were scored, too few for a verdict. Changes between Ag, Cu, Co and Ni on TiN were 0.89 J/m² off, against 1.68 for predicting none. The one change of substrate was 2.7 J/m² off, against a single doubtful angle for Co on ZrN, so the least change is supported only for a change of metal. On TiN and TiC, Ag, Cu, Co and Sn came out 0.5 to 1.2 J/m² too high. Pairs that reacted in the laboratory or were disputed were left out, though some are allowed here, such as Co on TiC. The angle was not scored, and the height is unchecked. Those six are all on the rock salt structure. Two that were found later, Cu on Mo₂C and Ag on Ti₂SnC, were missed by 0.1 and 0.2 J/m². The second was calculated to wet fully, so its value is just twice silver's surface energy. The other structures are unchecked, as are films of Sb, Bi and compounds.", "properties": {"work of adhesion": {"bar": "missed, with an error in a change of 1.30 J/m² where at most 0.45 was allowed, on 4 independent changes where 8 were needed", "least_change_taken_as_resolved": "1.5 J/m²"}}}, "warnings": ["This face's ending names its highest atoms, or an ionic crystal's highest cation, which needn't make up its whole outer plane."], "caution": "Some of these results are doubtful; see the notes after them.", "work_of_adhesion_J_per_m2": 0.26, "work_to_part_J_per_m2": 0.94, "work_to_part_before_sides_relax_J_per_m2": 1.01, "work_to_part_by_PET_MAD_J_per_m2": 0.58, "contact_angle_degrees": 0, "metal_surface_energy_J_per_m2": 0.13, "ceramic_surface_energy_mean_of_both_faces_J_per_m2": 3.71, "first_layer_above_highest_ceramic_atom_angstrom": 2.58, "first_layer_to_nearest_ceramic_atom": {"K–N": {"least_angstrom": 2.76, "mean_angstrom": 2.85}, "K–Ta": {"least_angstrom": 3.31, "mean_angstrom": 3.39}}, "in_the_top_angstrom_of_a_cell_of_the_bare_face": "1 N and 1 Ta", "area_angstrom2": 123.7, "film_principal_strains": [0.033, 0.0042], "angle_as_laid_between_film_shortest_in_plane_bond_and_face_shortest_repeat_degrees": 33.2, "k_mesh": [3, 2, 1], "crystals": ["TaN is indexed in P-6m2, with a = 2.930 Å, c = 2.880 Å, as DFT relaxed it. It started from the Crystallography Open Database's entry 1538016, which PET-MAD relaxed first."], "structure_relaxed_by_PET_MAD": {"cell_angstrom": [[-7.242, 8.212, 0.0], [-10.236, -5.474, 0.0], [0.0, 0.0, 32.787]], "elements": ["N", "N", "N", "N", "N", "N", "N", "N", "N", "N", "N", "Ta", "Ta", "Ta", "Ta", "Ta", "Ta", "Ta", "Ta", "Ta", "Ta", "Ta", "N", "N", "N", "N", "N", "N", "N", "N", "N", "N", "N", "Ta", "Ta", "Ta", "Ta", "Ta", "Ta", "Ta", "Ta", "Ta", "Ta", "Ta", "N", "N", "N", "N", "N", "N", "N", "N", "N", "N", "N", "Ta", "Ta", "Ta", "Ta", "Ta", "Ta", "Ta", "Ta", "Ta", "Ta", "Ta", "N", "N", "N", "N", "N", "N", "N", "N", "N", "N", "N", "Ta", "Ta", "Ta", "Ta", "Ta", "Ta", "Ta", "Ta", "Ta", "Ta", "Ta", "N", "N", "N", "N", "N", "N", "N", "N", "N", "N", "N", "Ta", "Ta", "Ta", "Ta", "Ta", "Ta", "Ta", "Ta", "Ta", "Ta", "Ta", "K", "K", "K", "K", "K", "K", "K", "K", "K", "K", "K", "K", "K", "K", "K", "K", "K", "K", "K", "K", "K", "K", "K", "K"], "positions_angstrom": [[-12.402, 3.124, 13.335], [-8.285, 3.119, 13.34], [-5.19, 5.848, 13.328], [-11.328, 0.369, 13.335], [-7.237, 0.382, 13.321], [-4.149, 3.135, 13.337], [-10.275, -2.34, 13.328], [-6.216, -2.376, 13.352], [-9.32, 5.855, 13.35], [-3.101, 0.385, 13.322], [-16.455, 3.122, 13.313], [-10.247, 3.944, 13.073], [-6.119, 3.933, 13.08], [-13.242, 1.212, 13.092], [-9.166, 1.218, 13.098], [-5.013, 1.235, 13.09], [-12.258, -1.543, 13.069], [-8.123, -1.532, 13.089], [-4.004, -1.531, 13.115], [-7.106, 6.687, 13.112], [-11.122, -4.236, 13.077], [-14.381, 3.923, 13.053], [-11.27, 5.113, 11.502], [-7.155, 5.11, 11.501], [-14.327, 2.373, 11.478], [-10.225, 2.374, 11.489], [-6.111, 2.375, 11.493], [-13.28, -0.364, 11.491], [-9.173, -0.36, 11.493], [-5.062, -0.364, 11.503], [-0.948, -0.364, 11.501], [-12.233, -3.099, 11.485], [-8.13, -3.103, 11.477], [-12.277, 3.162, 11.191], [-8.166, 3.161, 11.197], [-15.328, 0.418, 11.193], [-11.22, 0.421, 11.192], [-7.112, 0.424, 11.198], [-4.051, 3.161, 11.185], [-10.177, -2.309, 11.183], [-6.072, -2.316, 11.204], [-9.199, 5.899, 11.206], [-2.998, 0.421, 11.197], [-16.377, 3.155, 11.169], [-13.271, 4.346, 9.59], [-9.164, 4.345, 9.593], [-16.336, 1.601, 9.584], [-12.227, 1.606, 9.588], [-8.118, 1.607, 9.591], [-5.055, 4.344, 9.588], [-11.182, -1.129, 9.586], [-7.072, -1.13, 9.592], [-2.964, -1.132, 9.593], [-4.009, 1.604, 9.588], [-10.139, -3.868, 9.582], [-11.21, 5.13, 9.279], [-7.102, 5.13, 9.279], [-14.274, 2.392, 9.279], [-10.165, 2.392, 9.279], [-6.057, 2.392, 9.279], [-13.229, -0.345, 9.279], [-9.12, -0.345, 9.279], [-5.012, -0.345, 9.279], [-0.904, -0.345, 9.279], [-12.184, -3.082, 9.279], [-8.076, -3.082, 9.279], [-11.159, 3.58, 7.664], [-7.051, 3.58, 7.664], [-14.223, 0.843, 7.664], [-10.114, 0.843, 7.664], [-6.006, 0.843, 7.664], [-13.178, -1.894, 7.664], [-9.07, -1.894, 7.664], [-4.961, -1.894, 7.664], [-8.095, 6.318, 7.664], [-1.898, 0.843, 7.664], [-15.267, 3.58, 7.664], [-13.224, 4.36, 7.373], [-9.115, 4.36, 7.373], [-16.287, 1.623, 7.373], [-12.179, 1.623, 7.373], [-8.071, 1.623, 7.373], [-5.007, 4.36, 7.373], [-11.134, -1.114, 7.373], [-7.026, -1.114, 7.373], [-2.918, -1.114, 7.373], [-3.962, 1.623, 7.373], [-10.09, -3.852, 7.373], [-13.138, 2.825, 5.837], [-9.03, 2.825, 5.837], [-5.966, 5.562, 5.837], [-12.093, 0.087, 5.837], [-7.985, 0.087, 5.837], [-4.921, 2.825, 5.837], [-11.049, -2.65, 5.837], [-6.94, -2.65, 5.837], [-10.074, 5.562, 5.837], [-3.877, 0.087, 5.837], [-17.246, 2.825, 5.837], [-11.139, 3.588, 5.5], [-7.031, 3.588, 5.5], [-14.203, 0.85, 5.5], [-10.094, 0.85, 5.5], [-5.986, 0.85, 5.5], [-13.158, -1.887, 5.5], [-9.05, -1.887, 5.5], [-4.941, -1.887, 5.5], [-8.075, 6.325, 5.5], [-1.878, 0.85, 5.5], [-15.247, 3.588, 5.5], [-9.605, 8.472, 15.918], [-13.873, 8.607, 15.964], [-17.759, 7.253, 15.783], [-11.639, 12.971, 15.786], [-15.749, 12.663, 15.784], [-12.73, 4.5, 15.756], [-6.6, 6.89, 19.635], [-11.171, 6.331, 19.803], [-15.683, 5.871, 19.696], [-10.138, 10.922, 19.889], [-14.813, 10.528, 20.03], [-19.432, 9.88, 19.644], [-8.44, 8.826, 23.538], [-13.058, 8.37, 23.538], [-17.677, 7.914, 23.538], [-12.061, 12.932, 23.538], [-16.68, 12.476, 23.538], [-14.056, 3.808, 23.538], [-6.629, 6.773, 27.287], [-11.248, 6.317, 27.287], [-15.867, 5.861, 27.287], [-10.25, 10.879, 27.287], [-14.869, 10.423, 27.287], [-19.488, 9.967, 27.287]]}, "structure_relaxed_by_DFT": {"cell_angstrom": [[-7.242, 8.212, 0.0], [-10.236, -5.474, 0.0], [0.0, 0.0, 32.787]], "elements": ["N", "N", "N", "N", "N", "N", "N", "N", "N", "N", "N", "Ta", "Ta", "Ta", "Ta", "Ta", "Ta", "Ta", "Ta", "Ta", "Ta", "Ta", "N", "N", "N", "N", "N", "N", "N", "N", "N", "N", "N", "Ta", "Ta", "Ta", "Ta", "Ta", "Ta", "Ta", "Ta", "Ta", "Ta", "Ta", "N", "N", "N", "N", "N", "N", "N", "N", "N", "N", "N", "Ta", "Ta", "Ta", "Ta", "Ta", "Ta", "Ta", "Ta", "Ta", "Ta", "Ta", "N", "N", "N", "N", "N", "N", "N", "N", "N", "N", "N", "Ta", "Ta", "Ta", "Ta", "Ta", "Ta", "Ta", "Ta", "Ta", "Ta", "Ta", "N", "N", "N", "N", "N", "N", "N", "N", "N", "N", "N", "Ta", "Ta", "Ta", "Ta", "Ta", "Ta", "Ta", "Ta", "Ta", "Ta", "Ta", "K", "K", "K", "K", "K", "K", "K", "K", "K", "K", "K", "K", "K", "K", "K", "K", "K", "K", "K", "K", "K", "K", "K", "K"], "positions_angstrom": [[-12.454, 3.102, 13.331], [-8.336, 3.105, 13.335], [-5.234, 5.824, 13.316], [-11.37, 0.352, 13.315], [-7.264, 0.363, 13.308], [-4.213, 3.11, 13.324], [-10.337, -2.356, 13.324], [-6.268, -2.404, 13.355], [-9.36, 5.829, 13.339], [-3.14, 0.363, 13.318], [-16.513, 3.104, 13.301], [-10.224, 3.955, 13.075], [-6.102, 3.945, 13.077], [-13.232, 1.204, 13.095], [-9.139, 1.215, 13.095], [-5.008, 1.222, 13.09], [-12.231, -1.526, 13.073], [-8.117, -1.518, 13.093], [-3.994, -1.535, 13.113], [-7.097, 6.688, 13.104], [-11.125, -4.244, 13.082], [-14.342, 3.935, 13.057], [-11.264, 5.116, 11.516], [-7.149, 5.115, 11.513], [-14.323, 2.37, 11.502], [-10.22, 2.374, 11.511], [-6.107, 2.373, 11.51], [-13.275, -0.362, 11.505], [-9.165, -0.358, 11.509], [-5.056, -0.366, 11.522], [-0.945, -0.365, 11.516], [-12.23, -3.102, 11.507], [-8.132, -3.099, 11.502], [-12.275, 3.158, 11.19], [-8.165, 3.159, 11.193], [-15.328, 0.418, 11.189], [-11.22, 0.422, 11.187], [-7.111, 0.422, 11.192], [-4.052, 3.158, 11.186], [-10.18, -2.31, 11.185], [-6.074, -2.316, 11.202], [-9.201, 5.898, 11.201], [-3.0, 0.416, 11.195], [-16.377, 3.154, 11.173], [-13.268, 4.347, 9.595], [-9.16, 4.345, 9.596], [-16.331, 1.604, 9.588], [-12.223, 1.608, 9.592], [-8.115, 1.608, 9.593], [-5.051, 4.343, 9.592], [-11.179, -1.13, 9.591], [-7.068, -1.132, 9.596], [-2.961, -1.132, 9.596], [-4.005, 1.605, 9.592], [-10.134, -3.866, 9.588], [-11.21, 5.13, 9.279], [-7.102, 5.13, 9.279], [-14.274, 2.392, 9.279], [-10.165, 2.392, 9.279], [-6.057, 2.392, 9.279], [-13.229, -0.345, 9.279], [-9.12, -0.345, 9.279], [-5.012, -0.345, 9.279], [-0.904, -0.345, 9.279], [-12.184, -3.082, 9.279], [-8.076, -3.082, 9.279], [-11.159, 3.58, 7.664], [-7.051, 3.58, 7.664], [-14.223, 0.843, 7.664], [-10.114, 0.843, 7.664], [-6.006, 0.843, 7.664], [-13.178, -1.894, 7.664], [-9.07, -1.894, 7.664], [-4.961, -1.894, 7.664], [-8.095, 6.318, 7.664], [-1.898, 0.843, 7.664], [-15.267, 3.58, 7.664], [-13.224, 4.36, 7.373], [-9.115, 4.36, 7.373], [-16.287, 1.623, 7.373], [-12.179, 1.623, 7.373], [-8.071, 1.623, 7.373], [-5.007, 4.36, 7.373], [-11.134, -1.114, 7.373], [-7.026, -1.114, 7.373], [-2.918, -1.114, 7.373], [-3.962, 1.623, 7.373], [-10.09, -3.852, 7.373], [-13.138, 2.825, 5.837], [-9.03, 2.825, 5.837], [-5.966, 5.562, 5.837], [-12.093, 0.087, 5.837], [-7.985, 0.087, 5.837], [-4.921, 2.825, 5.837], [-11.049, -2.65, 5.837], [-6.94, -2.65, 5.837], [-10.074, 5.562, 5.837], [-3.877, 0.087, 5.837], [-17.246, 2.825, 5.837], [-11.139, 3.588, 5.5], [-7.031, 3.588, 5.5], [-14.203, 0.85, 5.5], [-10.094, 0.85, 5.5], [-5.986, 0.85, 5.5], [-13.158, -1.887, 5.5], [-9.05, -1.887, 5.5], [-4.941, -1.887, 5.5], [-8.075, 6.325, 5.5], [-1.878, 0.85, 5.5], [-15.247, 3.588, 5.5], [-9.727, 8.412, 16.01], [-13.97, 8.481, 16.017], [-17.795, 7.343, 15.874], [-11.681, 12.999, 15.882], [-15.752, 12.618, 15.893], [-12.71, 4.344, 15.906], [-6.543, 6.903, 19.669], [-11.179, 6.334, 19.923], [-15.78, 5.876, 19.798], [-10.237, 10.916, 19.886], [-14.799, 10.536, 19.941], [-19.329, 9.951, 19.745], [-8.428, 8.825, 23.534], [-13.047, 8.369, 23.534], [-17.666, 7.913, 23.534], [-12.05, 12.931, 23.534], [-16.669, 12.475, 23.534], [-14.045, 3.807, 23.534], [-6.618, 6.772, 27.283], [-11.237, 6.316, 27.283], [-15.856, 5.86, 27.283], [-10.239, 10.878, 27.283], [-14.858, 10.422, 27.283], [-19.477, 9.966, 27.283]]}, "work_of_adhesion_is_capped": "The calculated work to part is larger than the metal's own work of cohesion, so the work of adhesion is the latter. The work to part is the interface's, and a margin of under about 0.1 J/m² doesn't settle which would break first.", "notes_on_the_results": {"warnings": ["The first layer's atoms have moved sideways against one another by 1.0 Å in rms, so that layer has turned or rearranged under the rest of the film, and the results are for that structure. In PET-MAD this placing takes 0.58 J/m² to part, against a median of 0.57 for all 16."]}, "run_times": ["search of a film's placings with PET-MAD (134 atoms): 123 s on 16 vCPUs (AMD EPYC).", "r²SCAN+rVV10 relaxation of a slab, 5 runs (24 to 134 atoms): 40 to 683 s each on 16 vCPUs (AMD EPYC, Intel Xeon)."]}